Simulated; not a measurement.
{"subject": "A step of wet etching: the W–O bond of WO₂(OH)–OWO₂OH, attacked in water by OH⁻, with no further water molecules", "context": "The cluster is a free molecule that stands for one site of WO₃, as on the metal in an oxidising bath, with no lattice to hold it. A metal starts with at most four neighbours here, fewer than it has in many solids, and so may react far more easily than its film. Its levels include its uptake of water, which is taken to be fast, so they aren't like for like with a nonmetal's. It can take up only the case's own few waters, which it shares with any second metal, so it may still have too few. The etchant is met in TMAH, KOH and ammonia baths. Clusters and etchants are crossed systematically, so this needn't be a workable etch, and one step's rate isn't a film's etch rate.", "cluster_smiles": "[O]=[W](=[O])([OH])[O:2][W:1](=[O])(=[O])[OH]", "etchant_smiles": "[OH-:3]", "numbered_atoms": "1 is the centre, 2 leaves it, and 3 or an atom like it attacks. Protons on N, O, S and halogens are free to move, so the names are of the starting forms.", "total_charge": -1, "method": {"search": "A learned potential (OrbMol-v2), with a correction for the solvent that we fitted to DFT, searched at random for the complexes, intermediates and saddles, with protons passing directly or by way of the other molecules. It kept only paths on which the named etchant breaks the named bond, though a water may bind the centre too, and which leave the cluster's other bonds whole. So an attack by another of the molecules, on another bond or on a capping group may be faster. It also left out structures with a further bridge to a metal, which can be much lower. Most of that search ran on a quicker network that we taught to copy the potential, which then refined the lowest. A second search tried more of the waters on each metal, and other ways of sharing them and their protons, at the minima and saddles of the likelier paths, and a third did so again at those that then seemed to decide the barrier. DFT converged those that seemed clearly lower, and ωB97M-V chose among them. B3LYP-D4 binds each of a metal's ligands about 10 kJ/mol more weakly than ωB97M-V. That, and its liking for H₃O⁺, were then allowed for in choosing those forms, the paths and the side wells. All structures are closed shells, so no path by way of radicals, or of the solid's own electrons and holes, was searched.", "structures_and_vibrations": "B3LYP-D4 in PySCF, in a C-PCM continuum of water with SMD's radii (but at least 2 Å for metals), then converged the lowest candidates, followed each saddle downhill to both its ends by relaxations in short steps, and gave the vibrations, by differences of its forces. Its basis is def2-SVP on H to F, and def2-TZVP on heavier atoms without the main groups' f functions, with diffuse functions on N, chalcogens and halogens. Every structure, vibration and energy here is from DFT or beyond. ", "energies": "Final energies are single points by PySCF, in the def2-TZVPD basis with density fitting, in SMD's continuum of water at 25 °C, with SMD18's radii for Br and I and at least 2 Å for each metal. Elements past Kr have def2's scalar-relativistic core potentials, and there is no other relativity, no spin–orbit coupling and no counterpoise correction. The second continuum is C-PCM, with 1.2 times the van der Waals radii (1.32 Å for H, and at least 2.4 Å for metals) and no surface tensions. The values in a vacuum are on the same structures. There most ions with two or more negative charges don't bind their last electrons, which only the basis holds in. CCSD(T) is a composite estimate of its basis limit in a vacuum, with ωB97M-V's solvation energy added: Hartree–Fock in quadruple zeta, MP2's correlation extrapolated from triple and quadruple zeta (both by PySCF), and Psi4's DLPNO-CCSD(T) less its local MP2 in triple zeta, with its normal cut-offs, but for a tight one on pairs and looser ones on triples. The bases are jun-cc-pV(n+d)Z for H, B to F and Al to Cl, cc-pwCVnZ for the d block, and aug-cc-pwCVnZ less its highest diffuse shell for the heavier p block, with core potentials from Cu on. The d block's outer cores and the heavier p block's d shells are correlated, and other cores are frozen. On 14 small reactions of ours, the local approximation was 0.014 eV (0.6% of their mean size) from canonical CCSD(T) on average, and at most 0.04 eV (3%), and bound every complex a little too weakly.", "charges_and_bond_orders": "Charges, Wiberg's bond orders (both in intrinsic atomic orbitals) and frontier levels are ωB97M-V's in SMD. Atoms are numbered by their lines in that point's own structure, and angles are in degrees.", "free_energies": "A free energy adds to each method's energy the zero-point and thermal terms of a rigid rotor and harmonic oscillator, with Grimme's free-rotor entropy for soft modes, at 1 mol/L. Each state is the lowest arrangement that was found for it, with no symmetry number or entropy of conformers, so values are for one bond. Changes of conformer and of hydrogen bonds, the moves of protons away from an intermediate's centre or within the reactants' and products' complexes, and a metal's uptake of water are all taken to be fast.", "barriers_and_rates": "The barrier is the largest rise in free energy along the path, from the separate reactants, their complex, or any intermediate that is reached before that rise's top. B3LYP-D4, with estimated thermal terms, judges which minima off the path are so reached. But where such a minimum seemed deep enough to raise the barrier, and its way in lay within about 30 kJ/mol of that top, ωB97M-V at 25 °C settles it for all methods. Every method's barrier is along the path that is lowest by ωB97M-V, which needn't be its own lowest. Rates are Eyring's, with no tunnelling or recrossing. The continuum is that of pure water at 25 °C at every temperature, which is a rough stand-in for a hot or concentrated bath, and its own entropy is counted in the energy. Bringing molecules together costs a gas's entropy here, so a barrier from the separate reactants probably grows too fast with temperature, by roughly 15 kJ/mol in 100 K, and these rates give no reliable activation energy."}, "known_errors": "These calculations missed their check against measurements, in every method. On 31 measured rates of molecules in water, ωB97M-V's barriers are 13 kJ/mol (17%) off on average, which is over a hundredfold in rate. It orders 49 of 53 clearly different pairs of molecules' rates rightly, but its differences are about as far off as the measured ones are large. Against 19 etch rates of Si, Ge and their compounds, each taken as one site's barrier, it's 27 kJ/mol (30%) off, and orders only 16 of 21 clear pairs rightly, so it doesn't predict selectivities. Its 22 activation energies are 30 kJ/mol (51%) too low on average. No molecule tested an oxidation, fluoride's attack on Si, or any bond of Si or Ge but Si–O, and nothing tested HfO₂, ZrO₂, a low-k film or any III–V compound but AlN. For metals, ωB97M-V's barriers are 15 kJ/mol (29%) too low on average for eight exchanges on dissolved Al and Ga. Against nine etch rates of metals' oxides they are 44 (54%) too low, and order only 8 of 14 clear pairs rightly. The continuum alone hydrates a small ion too weakly, so with few waters the separate reactants lie too high, by tens of kJ/mol where there are none, and the levels above them are too low. The barrier can still be much higher, with so little water to carry a proton or hydrate the group that leaves. Water's own path also runs in such a bath, so a barrier above water's doesn't mean that this etchant slows the step. In our own tests, three new searches in place of the one, with an earlier and less thorough way of following them up, moved 102 barriers by 4 kJ/mol (6%) on average, 13 of them by over 10, and by at most 26. Converging and vibrating the structures again in a triple-zeta basis on every atom moved 21 smaller cases' barriers by 1.2 kJ/mol (1.4%) on average, and by at most 4. The forces leave out the grid's response. Adding it, on a finer grid, moved 34 structures' free energies by 0.3 kJ/mol on average (0.4% of a typical barrier), and by at most 3.", "separate_reactants": {"about": "The zero of every level is the cluster alone at 1 mol/L, and the etchant together with its waters at 1 mol/L, each in the continuum. Its metal has taken up no more water there, so the other levels include any that it then binds.", "cluster": {"centre": "W6", "centre's_charge": 2.16, "centre's_neighbours": [{"atoms": "W6–O5", "group": "O(W), which leaves", "length_ang": 1.892, "bond_order": 0.8, "charge": -0.81, "hydrogen_bonds_accepted": 0}, {"atoms": "W6–O7", "group": "OH", "length_ang": 1.877, "bond_order": 0.91, "charge": -0.78, "hydrogen_bonds_accepted": 0, "angle_from_the_leaving_atom": 113}, {"atoms": "W6–O8", "group": "O", "length_ang": 1.726, "bond_order": 1.68, "charge": -0.71, "hydrogen_bonds_accepted": 0, "angle_from_the_leaving_atom": 110}, {"atoms": "W6–O9", "group": "O", "length_ang": 1.725, "bond_order": 1.69, "charge": -0.71, "hydrogen_bonds_accepted": 0, "angle_from_the_leaving_atom": 109}], "highest_filled_eV": -11.31, "lowest_empty_eV": 0.129, "imaginary_modes_counted_as_real_per_cm": ["20i"]}, "etchant_with_its_waters": {"molecules": "OH⁻", "highest_filled_eV": -9.125}}, "mechanism": "hydrolysis, in which the metal's uptake of water isn't counted as a step of its own", "lowest_path_found": [{"point": "the reactants' complex", "molecules": "W₂HO₇⁻ + H₂O", "free_energy_at_25_C_kJ_per_mol": {"ωB97M-V": -138.5, "PBE0-D3(BJ)": -150.2, "r²SCAN-D4": -153.3, "LC-ωPBE-D3(BJ)": -138.5, "ωB97M-V in C-PCM": -185.9}, "energy_without_thermal_terms_by_ωB97M-V_kJ_per_mol": -183.2, "centre": "W6", "centre's_charge": 2.13, "centre's_neighbours": [{"atoms": "W6–O5", "group": "O(W), which leaves", "length_ang": 1.879, "bond_order": 0.86, "charge": -0.84, "hydrogen_bonds_accepted": 0}, {"atoms": "W6–O7", "group": "O", "length_ang": 1.735, "bond_order": 1.64, "charge": -0.75, "hydrogen_bonds_accepted": 0, "angle_from_the_leaving_atom": 110}, {"atoms": "W6–O8", "group": "O", "length_ang": 1.737, "bond_order": 1.61, "charge": -0.76, "hydrogen_bonds_accepted": 0, "angle_from_the_leaving_atom": 109}, {"atoms": "W6–O9", "group": "OH", "length_ang": 1.856, "bond_order": 0.98, "charge": -0.79, "hydrogen_bonds_accepted": 0, "angle_from_the_leaving_atom": 111}]}, {"point": "saddle 1", "what": "Between the two ends of its descents, W6–O5 breaks.", "unstable_mode_per_cm": "63i", "that_mode_mostly_changes": ["O5–W6"], "free_energy_at_25_C_kJ_per_mol": {"ωB97M-V": -122.2, "PBE0-D3(BJ)": -127.0, "r²SCAN-D4": -135.0, "LC-ωPBE-D3(BJ)": -119.9, "ωB97M-V in C-PCM": -181.3}, "energy_without_thermal_terms_by_ωB97M-V_kJ_per_mol": -168.8, "centre": "W6", "centre's_charge": 2.12, "centre's_neighbours": [{"atoms": "W6–O5", "group": "O(W), which leaves", "length_ang": 2.927, "bond_order": 0.06, "charge": -0.83, "hydrogen_bonds_accepted": 1}, {"atoms": "W6–O7", "group": "O", "length_ang": 1.732, "bond_order": 1.67, "charge": -0.72, "hydrogen_bonds_accepted": 0, "angle_from_the_leaving_atom": 168}, {"atoms": "W6–O8", "group": "O", "length_ang": 1.736, "bond_order": 1.61, "charge": -0.76, "hydrogen_bonds_accepted": 0, "angle_from_the_leaving_atom": 79}, {"atoms": "W6–O9", "group": "OH", "length_ang": 1.868, "bond_order": 0.94, "charge": -0.8, "hydrogen_bonds_accepted": 0, "angle_from_the_leaving_atom": 80}, {"atoms": "W6–O10", "group": "OH", "length_ang": 1.898, "bond_order": 0.85, "charge": -0.81, "hydrogen_bonds_accepted": 0, "angle_from_the_leaving_atom": 64}]}, {"point": "the products' complex", "molecules": "WHO₄⁻ + WH₂O₄", "free_energy_at_25_C_kJ_per_mol": {"ωB97M-V": -123.9, "PBE0-D3(BJ)": -134.4, "r²SCAN-D4": -140.0, "LC-ωPBE-D3(BJ)": -122.5, "ωB97M-V in C-PCM": -162.7}, "energy_without_thermal_terms_by_ωB97M-V_kJ_per_mol": -172.5, "centre": "W6", "centre's_charge": 2.15, "centre's_neighbours": [{"atoms": "W6–O5", "group": "O(W), which leaves", "length_ang": 3.686, "bond_order": 0, "charge": -0.84, "hydrogen_bonds_accepted": 1}, {"atoms": "W6–O7", "group": "O", "length_ang": 1.732, "bond_order": 1.67, "charge": -0.73, "hydrogen_bonds_accepted": 0}, {"atoms": "W6–O8", "group": "OH", "length_ang": 1.869, "bond_order": 0.94, "charge": -0.79, "hydrogen_bonds_accepted": 0}, {"atoms": "W6–O9", "group": "OH", "length_ang": 1.868, "bond_order": 0.94, "charge": -0.79, "hydrogen_bonds_accepted": 0}, {"atoms": "W6–O10", "group": "O", "length_ang": 1.747, "bond_order": 1.54, "charge": -0.76, "hydrogen_bonds_accepted": 1}]}], "net_reaction": {"about": "That bond's reaction with the neutral reagent, between separate molecules in the continuum with no explicit water, each at 1 mol/L but for water, which is pure. Against eight measured equilibria, ωB97M-V's net reactions are 28 kJ/mol (109%) too favourable for the four in which HF replaces a borate's OH, and 6 (47%) off on average for the rest.", "smiles": "O + [O]=[W](=[O])([OH])[O][W](=[O])(=[O])[OH] >> [O]=[W](=[O])([OH])[OH] + [O]=[W](=[O])([OH])[OH]", "free_energy_at_25_C_kJ_per_mol": {"ωB97M-V": 1.2, "PBE0-D3(BJ)": 3.6, "r²SCAN-D4": 1.2, "LC-ωPBE-D3(BJ)": 4.3, "CCSD(T)": 12.2, "ωB97M-V in C-PCM": -3.8}, "energy_without_thermal_terms_by_ωB97M-V_kJ_per_mol": 19.2}, "starts_in_the_search": 13478, "series": ["MO₂(OH)–OMO₂OH, in which what changes is the element M", "WO₂(OH)–OWO₂OH with each etchant"], "structures_ang": {"the separate cluster": ["O -0.228 2.588 -0.839", "W -0.956 1.049 -1.123", "O -0.570 0.574 -2.736", "O -2.811 1.260 -0.918", "O -0.239 -0.227 0.076", "W 1.154 -0.671 1.278", "O 2.332 -1.953 0.576", "O 2.083 0.738 1.639", "O 0.449 -1.233 2.748", "H -3.438 0.774 -1.482", "H 2.223 -2.899 0.780"], "the reactants' complex": ["O -1.911 2.582 -0.771", "W -1.871 1.039 0.067", "O -3.397 0.813 0.906", "O -1.678 -0.253 -1.123", "O -0.399 1.017 1.321", "W 1.163 0.010 1.596", "O 2.219 0.821 2.708", "O 0.731 -1.532 2.269", "O 2.079 -0.238 0.001", "O 0.704 -1.402 -1.831", "H -0.183 -0.996 -1.657", "H 1.598 -0.742 -0.758", "H 0.945 -1.119 -2.727"], "saddle 1": ["O 0.368 1.708 -1.362", "W 1.544 0.396 -1.138", "O 3.173 1.034 -1.254", "O 1.347 -0.951 -2.476", "O 1.264 -0.258 0.479", "W -1.566 -0.277 1.223", "O -3.120 -0.355 1.984", "O -1.542 -1.455 -0.052", "O -1.433 1.449 0.521", "O -0.337 -0.712 2.602", "H 0.516 -1.455 -2.516", "H -0.785 1.623 -0.238", "H 0.571 -0.746 2.229"], "the products' complex": ["O 0.655 2.150 -2.992", "W 0.364 1.162 -1.573", "O 1.105 2.017 -0.046", "O 1.111 -0.436 -1.770", "O -1.382 0.939 -1.329", "W -0.376 -1.162 1.528", "O -0.708 -2.188 2.884", "O 0.671 -2.083 0.284", "O -1.980 -0.635 0.728", "O 0.494 0.255 2.065", "H 0.935 -1.534 -0.521", "H -1.863 -0.002 -0.052", "H 0.972 1.516 0.796"]}, "run_times": ["search by a learned potential (OrbMol-v2) plus a model of solvation, 4 runs (11 to 13 atoms): 97 to 771 s each on 16 vCPUs (AMD EPYC, Intel Xeon).", "convergence of saddles, with the descents to their ends, by B3LYP-D4 in C-PCM water, in PySCF (13 atoms): 573 s on 8 vCPUs (AMD EPYC).", "relaxation of the lowest candidates by B3LYP-D4 in C-PCM water, in PySCF, 3 runs (11 to 13 atoms): 376 to 675 s each on 8 vCPUs (AMD EPYC, Intel Xeon).", "vibrations by B3LYP-D4 in C-PCM water, in PySCF, 4 runs (11 to 13 atoms): 156 to 258 s each on 16 vCPUs (AMD EPYC).", "def2-TZVPD single points in PySCF, in four functionals in SMD water, and in ωB97M-V also in C-PCM and a vacuum, 7 runs (2 to 13 atoms): 11 to 691 s each on 4 vCPUs (AMD EPYC).", "search by a learned potential (OrbMol-v2) plus a model of solvation, 3 runs (2 to 7 atoms): 10 to 144 s each on 4 vCPUs (AMD EPYC).", "relaxation of the lowest candidates by B3LYP-D4 in C-PCM water, in PySCF, 3 runs (2 to 7 atoms): 13 to 78 s each on 4 vCPUs (AMD EPYC).", "vibrations by B3LYP-D4 in C-PCM water, in PySCF, 3 runs (2 to 7 atoms): 4 to 67 s each on 4 vCPUs (AMD EPYC)."]}